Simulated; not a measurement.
{"formula": "CeYSeS", "space_group": "R3m", "property": "optical response and colour of a metal", "method": {"name": "r²SCAN", "program": "dft", "known_error": "In our tests on 21 metals, its reflectance near 633 nm missed the measured one by 4 percentage points in the median, but by 19 to 28 in copper, TiN and AuAl₂, and in an earlier test by 38 in VN."}, "notes": ["The spectrum is that of independent particles, without local fields or spin–orbit coupling. The free electrons' damping isn't calculated, but taken as 0.1 eV. The transitions between bands are smeared by 0.1 eV, and their lifetimes, which would smooth peaks and dips, are left out.", "A reflectance is a flat surface's at normal incidence, and the colour is that of its mirror reflection in daylight. They and ε are means over polarisations. The film is free-standing and has that mean ε, and the sunlight is AM1.5G. The sphere is far smaller than the wavelength, and a value for a range is a mean over photon energy.", "The lowest plasmon is taken as the first energy at which ε₁ rises through zero with an ε₂ under 2, or under 5 if that zero is sharp. The strongest peak of energy loss can lie far higher.", "The remaining notes are on the crystal's structure and ground state.", "r²SCAN leaves the 4f electron of trivalent Ce at the Fermi level, which can make an insulator a metal. A partly filled 4f shell has several states in r²SCAN, and a calculation can end in one that is up to 0.1 eV per atom above the lowest.", "r²SCAN can give a metal moments that are too large, or that the real one lacks, and can choose the wrong order."], "caution": "Some of these results are doubtful; see the notes after them.", "values": {"unscreened_plasma_energy_of_free_electrons_eV": 3.22, "polarisation_of_plasmon_and_onset": "across c", "lowest_plasmon_eV": 2.87, "interband_onset_eV": null, "width_of_clear_window_above_plasmon_eV": 0.0, "reflectance_percent": {"450 nm": 30, "550 nm": 49, "633 nm": 55, "650 nm": 58}, "permittivity_at_633_nm": {"ε1": -4.3, "ε2": 5.4}, "interband_ε2": {"0.5 eV": 67, "0.75 eV": 44, "1 eV": 30, "1.25 eV": 15, "1.5 eV": 9.9, "2 eV": 5.2, "3 eV": 2.0, "5 eV": 5.2}, "plasmonic_quality_−ε1/ε2_at_633_nm": 0.79, "colour_CIELAB": {"L*": 75, "a*": -2, "b*": 23, "C*": 23}, "sunlight_absorbed_by_an_opaque_piece_percent": 42, "daylight_through_a_10_nm_film_percent": 61, "width_of_hyperbolic_range_eV": null, "absorption_of_a_small_sphere_in_water_um2_per_um3": {"400 to 700 nm": 44, "700 to 1350 nm": 8.2}, "mean_interband_ε2_from_800_to_2500_nm": 30}, "structure": {"cell": {"a": 4.048, "c": 20.413}, "sites": [["Ce", "3a", 0, 0, 0], ["Y", "3a", 0, 0, 0.4856], ["Se", "3a", 0, 0, 0.238], ["S", "3a", 0, 0, 0.7488]], "relaxed_in": "r²SCAN", "starting_structure": "a calculated one from the Alexandria database"}, "ground_state": {"method": "r²SCAN", "program": "dft", "energy_above_hull_meV_per_atom": 0, "magnetic_order": "ferromagnetic", "kind_of_order_is_decided_in_this_method": false}, "notes_on_the_results": {"notes": ["The free electrons' plasma energy is 3.22 eV (3.5 across c and 2.4 along c). The plasmon is given for light polarised across c, where the crystal conducts best. With the transitions between bands, the lowest plasmon lies at 2.87 eV, where that polarisation's ε₁ rises through zero and ε₂, with the free electrons' part, is 1.9. By axis, the lowest plasmons are: 2.87 eV across c and none under 8 eV (a zero at 0.38 eV is too damped) along c.", "Up to 8 eV, the mean ε₂ of the transitions between bands has a local peak of 7.9 at 6.3 eV. For light polarised across c, the ε₂ of the transitions between bands is already over 1 at 0.3 eV, the lowest energy that is looked at, so no onset is given. It is over 1 at the plasmon, so no clear window, in which it would stay under 1, opens there.", "At 633 nm, by axis, ε is −5.8 + 5.0i across c and −1.3 + 6.2i along c. Depending on the polarisation, it reflects 63% across c and 40% along c, a contrast of 24 points by the unrounded values.", "Between 0.5 and 5 eV, a small sphere of it in water absorbs with its most prominent peak at 2.43 eV, where its cross-section for each volume is 61 μm² per μm³ and ε is −2.5 + 3.0i for the polarisation that absorbs most. The sphere's plasmon needs ε₁ near −3.5 and a small ε₂.", "From 0.38 eV to 0.86 eV, ε₁ is negative for one polarisation and positive for another, and that is the widest of several such stretches. But to count as hyperbolic it has to be larger in size than ε₂ in both, and no such range is 0.05 eV wide. Within that stretch it comes nearest at 0.68 eV, where ε is −40 + 48i across c and 25 + 41i along c.", "These are the figures of the magnetic order that is given, and can change much with that order. The plasma energy and colour can be far off if the moments are false. Correlation, which makes the electrons of a narrow f band heavier, is left out, so the real plasma energies are probably lower. Its magnetic order, with its orbitals, has less symmetry than the structure, and so adds to any difference between polarisations. Domains, or warmth, would average that part out. r²SCAN misplaces the f levels of Ce, so the transitions from or to them are unreliable.", "The order of its spins splits polarisations that the structure makes alike, so its contrast between polarisations and any hyperbolic range may owe something to that order, and aren't given as values.", "The remaining notes are on the crystal's structure and ground state.", "The magnetic order is undecided, since the lowest states are too close to rank with confidence.", "A distortion to a lower symmetry strains the crystal by up to 0.4%, which is averaged out in the structure that is given."]}, "run_times": {"this_property": ["r²SCAN single point with independent-particle optics (4 atoms, 2,312 k-points, 45 empty bands, k·p interpolation between the k-points, spin-polarised): 17 min on 16 vCPUs (AMD EPYC)."]}}